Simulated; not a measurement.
{"formula": "TiO2", "space_group": "P4_2/mnm", "property": "point defect", "of": {"defect": "Ru on Ti's site"}, "method": {"name": "DD-RSH-CAM supercell at one k-point, with the atoms relaxed from where r²SCAN left them after a search in PBEsol, and corrected for its size", "program": "VASP 6.6.1, with our DFT code for the band gap and the permittivities, and pydefect 0.10.1 for the correction", "known_error": "Only four levels of V to Ni in semiconductors were checked, which were 0.5 eV from measured ones on average and up to 1.2; those tests had no relaxation in the hybrid and no 4d or 5d guest. This method failed a later check on impurities of many sorts, though it would have passed without the cases in Ge. It missed 6 of 24 measured levels, and we allowed at most a fifth. With each missed one put at a band edge, it was off by 19% of the gap on average, and a guess of mid-gap by 28%. That leaves out 82 more, which it hadn't settled or hadn't been run for. Of the 17 in hosts other than Ge it missed 3, and was off by 14%, against that guess's 25%."}, "notes": ["Charges from +4 to −4 were calculated, in a supercell of 78 atoms whose images lie 9.7 Å apart. There, at one mean-value k-point, away from Γ, VASP relaxed 40 defect structures with PBEsol, and then, with r²SCAN, the best at each charge that the defect held. A relaxation stops, often at its first step in the second functional, once it is predicted to gain under 4 meV more in the first or 8 meV in the second, and that gain is counted. One that runs out of steps may have up to 50 meV left. The size correction (after Kumagai and Oba) uses a static permittivity of over 200.", "Each charge's spin was chosen at a k-point that splits degenerate levels, and in PBEsol unless another came close there, so a higher one may be the true one. Only the nearest neighbours are listed, so longer bonds may be left out.", "The remaining notes are on the crystal's structure and ground state.", "A real form can lie above another if it is made at high pressure or temperature. DFT can also misrank two forms, as r²SCAN puts rutile above anatase, and hcp Co above bcc.", "The gap in r²SCAN is typically 20 to 30% too narrow, by our tests."], "caution": "Some of these results are doubtful; see the notes after them.", "values": {"host_band_gap_eV": 4.07, "stable_charges": null, "transition_levels": [{"charges": "+3/+2", "above_valence_band_eV": null, "below_conduction_band_eV": null}, {"charges": "+2/+1", "above_valence_band_eV": null, "below_conduction_band_eV": null}, {"charges": "+1/0", "above_valence_band_eV": null, "below_conduction_band_eV": null}, {"charges": "0/-1", "above_valence_band_eV": null, "below_conduction_band_eV": null}, {"charges": "-1/-2", "above_valence_band_eV": null, "below_conduction_band_eV": null}]}, "structure": {"cell": {"a": 4.597, "c": 2.954}, "sites": [["Ti", "2a", 0, 0, 0], ["O", "4f", 0.3046, 0.3046, 0]], "relaxed_in": "r²SCAN", "starting_structure": "a measured one from the Crystallography Open Database"}, "ground_state": {"method": "r²SCAN", "program": "our DFT code", "energy_above_hull_meV_per_atom": 14, "magnetic_order": "none"}, "notes_on_the_results": {"notes": ["VASP then relaxed the perfect cell and seven of the defect's structures in DD-RSH-CAM, on the same lattice. The perfect cell's atoms moved by up to 0.01 Å, which gained 0.06 eV, and the defect's structures were given the same moves beforehand. The valence-band top is the perfect cell's highest level, moved by r²SCAN's step from its k-point to the true top. The gap of 4.07 eV is DD-RSH-CAM's by our DFT code on r²SCAN's structure, plus the 0.02 eV by which relaxing widened it at the cell's k-point. DD-RSH-CAM's share of exact exchange falls from 100% at short range to 14% at long range, which is the inverse of the crystal's electronic permittivity, and is half way between at 0.3 Å. Where a band edge is made of d levels whose shell isn't full, DD-RSH-CAM's gap can be far too wide: by 1 to 3 eV in the monoxides from MnO to NiO (Liu et al., 2020, J. Phys.: Condens. Matter 32, 015502). In our tests it is 0.7 eV too wide in TiO₂, whose shell is empty, and in LiCoO₂, whose cobalt has no moment, it is 6.5 eV where HSE06 gives 4.2.", "With r²SCAN, VASP also ran the states that are stable or nearly so in a larger supercell, of 192 atoms whose images lie 13.0 Å apart, but not every run there finished and came to rest. So they all keep the first cell's energies.", "As the Fermi level rises through the gap, the defect's charge seems to go from +3 to +2, then +1, then 0, then −1, then −2. (+3/+2) isn't settled, and came out 0.87 eV above the valence-band top and 3.20 eV below the conduction-band bottom. (+2/+1) isn't settled, and came out 0.89 eV above the valence-band top and 3.19 eV below the conduction-band bottom. (+1/0) isn't settled, and came out 1.78 eV above the valence-band top and 2.29 eV below the conduction-band bottom. (0/−1) isn't settled, and came out 2.37 eV above the valence-band top and 1.70 eV below the conduction-band bottom. (−1/−2) isn't settled, and came out 3.09 eV above the valence-band top and 0.98 eV below the conduction-band bottom.", "Counting from the valence-band top, the study from r²SCAN's energies, in HSE06's gap of 3.4 eV, has (+4/+3) at 0.43 eV; (+3/+2) at 0.72 eV; (+2/+1) at 0.77 eV; (+1/0) at 1.73 eV; (0/−1) at 2.14 eV; (−1/−2) at 2.45 eV. That puts (+4/+3) 2.96 eV, (+3/+2) 2.66 eV, (+2/+1) 2.61 eV, (+1/0) 1.65 eV, (0/−1) 1.24 eV and (−1/−2) 0.94 eV below HSE06's conduction-band bottom.", "At a charge of −2, it has 6 O at 2.07 Å, where Ti had 6 O at 1.94 to 1.99 Å. At a charge of −1, with one unpaired electron and 91% of the atoms' spin on one Ru, it has 6 O at 2.02 to 2.06 Å, where Ti had 6 O at 1.94 to 1.99 Å. At a charge of 0, with two unpaired electrons and 83% of the atoms' spin on one Ru, it has 6 O at 1.95 to 2.01 Å, where Ti had 6 O at 1.94 to 1.99 Å. At a charge of +1, with three unpaired electrons and 77% of the atoms' spin on one Ru, it has 6 O at 1.93 to 1.96 Å, where Ti had 6 O at 1.94 to 1.99 Å. At a charge of +2, with two unpaired electrons and 57% of the atoms' spin on one Ru, it has 6 O at 1.84 to 2.01 Å, where Ti had 6 O at 1.94 to 1.99 Å.", "The defect's own relaxation in DD-RSH-CAM gained 0.16 eV at +4, 0.82 eV at +3, 0.40 eV at +2, 0.01 eV at +1, 0.01 eV at 0, 0.04 eV at −1 and 0.11 eV at −2.", "The following capture's numbers are only for information, and aren't settled, since its level isn't. At a charge of +1 the defect can capture an electron from the conduction-band bottom, which frees 2.29 eV. The atoms then move, by 1.2 amu^½ Å in mass-weighted distance, and give 0.83 eV to phonons, so the emission peaks at 1.46 eV. Of that relaxation, 0.30 eV is the correction for the cell's size, mostly for the ions' polarisation beyond it. The motion and its forces are only those within the cell. By the forces that set off that motion, the phonons' mean energy is 84 meV, and so the Huang–Rhys factor is 10.0. That makes the band 0.62 eV wide at half its height in the cold, and 0.65 eV at 300 K. The two states' parabolas cross 0.64 eV up, which is the classical barrier to capture without light. Any error in DD-RSH-CAM's gap passes into these energies.", "Where Ru has a partly filled d or f shell, its levels are less sure, since its starting structures and spins come from semilocal functionals, and a hybrid too can misplace such a shell. At a charge of +3 the host's own atoms have taken moments in the hybrid, which the runs without spin lack. That can make it far too stable, so these levels and energies can't be trusted.", "The functionals r²SCAN and HSE06 agree that this defect can turn positive (a donor level) or negative (an acceptor level), and that it is stable at a charge of +4, +3, +2, +1, 0, −1 and −2. A level counts here however deep it is, and needn't dope the crystal. The defect has no settled list of charges in DD-RSH-CAM. Of the levels that can be compared, (+4/+3) differs most: r²SCAN and HSE06 put it 12% and 3% of the way up their gaps, and differ by 9% of the gap. Levels that aren't settled in DD-RSH-CAM are left out of this comparison, and the functionals may differ more on those. These results aren't independent: each hybrid starts from r²SCAN's structures and spins and tries no other charge, and r²SCAN takes HSE06's band edges.", "Across a series of dopants on Ti's site in this crystal, r²SCAN, HSE06 and DD-RSH-CAM mostly agree on the trend of the levels that all three give as values. Among 10 dopants, 41 pairs of those levels have the same charges and lie at least 5% of the gap apart in some functional, and all three put 37 of these pairs in the same order. That leaves out any level that one of them doesn't settle, on which they may agree less. On whether a dopant can turn positive, negative, both or neither anywhere in the gap, they agree for 12 of the 13 whose stable charges all three give.", "The remaining notes are on the crystal's structure and ground state.", "The crystal lies 14 meV per atom above another structure of this formula, a measured one (COD 7206075) in space group I4_1/amd."]}, "run_times": {"this_property": ["Our DFT code, r²SCAN DFPT permittivity and Born charges with their ground state (6 atoms, 216 k-points, further k-points of its own for the field's response): 11 s on 4 vCPUs (AMD EPYC).", "Our DFT code, RPA@r²SCAN dielectric matrix at one q-point with its ground state (6 atoms, 8 k-points, 560 empty bands, 150 eV screening cutoff): 6 s on 4 vCPUs (AMD EPYC).", "Our DFT code, DD-RSH-CAM single point (6 atoms, 200 k-points): 11 s on 16 vCPUs (AMD EPYC).", "Our DFT code, DD-RSH-CAM's screened stand-in single point with band energies (6 atoms, 200 k-points, bands at 3 k-points): 23 s on 16 vCPUs (AMD EPYC).", "Our DFT code, r²SCAN single point (6 atoms, 144 k-points): 5 s on 4 vCPUs (AMD EPYC).", "Our DFT code, HSE06 single point with band energies (6 atoms, 200 k-points, bands at 3 k-points): 17 s on 16 vCPUs (AMD EPYC).", "Our DFT code, r²SCAN single point with band energies (6 atoms, 490 k-points, bands at 4 k-points): 9 s on 4 vCPUs (Intel Xeon).", "Our DFT code, r²SCAN DFPT Γ-point phonons, permittivity and Born charges with their ground state (6 atoms, 216 k-points, further k-points of its own for the field's response): 23 s on 4 vCPUs (AMD EPYC).", "Our DFT code, r²SCAN DFPT Γ-point phonons with their ground state (6 atoms, 882 k-points): 14 s on 16 vCPUs (AMD EPYC).", "pydefect, finite-size charge corrections, 51 runs: 2 to 3 s each on 4 vCPUs, summing to 1.9 min.", "Its runs, timed or not, include those on the perfect crystal, and the semilocal search for the defect's structures."]}}